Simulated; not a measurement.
{"formula": "Ag2NiCr3Se8", "space_group": "R-3m", "property": "band gap", "method": {"name": "HSE06, without phonons or spin–orbit coupling", "program": "dft", "known_error": "In our tests HSE06 left no gap in two magnets that are measured to have one of about 1 eV or more."}, "notes": ["The calculation keeps the crystal's symmetry, so it could miss a gap that needs orbitals or charges to order, or atoms to pair.", "The remaining notes are on the crystal's structure and ground state.", "Without a U, r²SCAN can turn an insulating sulfide or selenide with moments into a metal, as r²SCAN did GaV₄S₈ in our tests, though most such metals had no gap in HSE06 either.", "r²SCAN can give a metal moments that are too large, or that the real one lacks, and can choose the wrong order."], "caution": "The crystal's structure or ground state is in some doubt; see the notes after the results.", "values": {"band_gap_eV": 0.0}, "structure": {"cell": {"a": 7.458, "c": 18.546}, "sites": [["Ag", "6c", 0, 0, 0.3737], ["Ni", "3a", 0, 0, 0], ["Cr", "9d", 0.5, 0, 0.5], ["Se", "6c", 0, 0, 0.2365], ["Se", "18h", 0.1456, 0.8544, 0.0853]], "relaxed_in": "r²SCAN", "starting_structure": "a calculated one, made by putting other elements into a structure from the Materials Project or the Crystallography Open Database and relaxing it with the learned potential PET-OMat"}, "ground_state": {"method": "r²SCAN", "program": "dft", "energy_above_hull_meV_per_atom": 15, "band_gap_eV": 0.0, "magnetic_order": "ferromagnetic", "kind_of_order_is_decided_in_this_method": false}, "notes_on_the_results": {"notes": ["It isn't counted as a half-metal in HSE06: the minority spin has a gap of 1.12 eV, but the Fermi level lies at or beyond its lower edge.", "The remaining notes are on the crystal's structure and ground state.", "The magnetic order is undecided, since the lowest states are too close to rank with confidence."]}, "run_times": {"this_property": ["HSE06 single point with band energies (14 atoms, 4×4×4 k-mesh, bands at 2 k-points, spin-polarised): 9.4 min on 16 vCPUs (AMD EPYC).", "HSE06 single point with band energies (14 atoms, 4×4×4 k-mesh, bands at 2 k-points, spin-polarised): 3.5 min on 32 vCPUs (AMD EPYC).", "PBEsol+U single point, 6 runs (14 atoms, 2×2×2 k-mesh, spin-polarised): 11 to 25 s each on 4 vCPUs (AMD EPYC), summing to 1.8 min.", "PBEsol+U search for the lowest filling of the orbitals (14 atoms, 2×2×2 k-mesh, spin-polarised, light settings): 14 s on 4 vCPUs (AMD EPYC).", "Together these used 4.5 vCPU-hours."]}}